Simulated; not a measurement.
{"formula": "SrY3Mg4", "space_group": "P4/mmm", "property": "Bader charges", "method": {"name": "r²SCAN, with Bader's analysis of the density", "program": "our DFT code", "known_error": "In our tests on over 100 crystals, our DFT code's and VASP's mean charges of an element differed by 0.01 e in the median, and by about 0.3 e at most, in perchlorates, where our DFT code's match a calculation with all the electrons."}, "notes": ["Sites are numbered by element in the order of the structure's list, and are given only where an element's atoms differ by 0.05 e or more.", "A Bader charge is not an oxidation state: in a salt it's usually smaller, and in an alloy it also counts how the atoms share the space.", "Our own script averages the atoms' charges, and gives any maximum of the density on a bond between two like atoms of a non-metal or metalloid to those atoms.", "Electrons between the atoms, as in an electride, count as an atom's unless the density has a maximum there."], "caution": "The crystal's structure or ground state is in some doubt; see the notes after the results.", "structure": {"cell": {"a": 5.509, "c": 7.81}, "sites": [["Sr", "1a", 0, 0, 0], ["Y", "1b", 0, 0, 0.5], ["Y", "1c", 0.5, 0.5, 0], ["Y", "1d", 0.5, 0.5, 0.5], ["Mg", "4i", 0, 0.5, 0.2649]], "relaxed_in": "r²SCAN", "starting_structure": "a calculated one from the Alexandria database"}, "values": {"mean_charges_e": {"Sr": 1.12, "Y": 0.93, "Mg": -0.97}, "charges_of_unlike_sites_e": {"Y1": 0.86, "Y2": 0.89, "Y3": 1.02}, "mean_basin_volumes_Å3": {"Sr": 22.4, "Y": 25.9, "Mg": 34.2}}, "ground_state": {"method": "r²SCAN", "program": "our DFT code", "energy_above_hull_meV_per_atom": 48, "magnetic_order": "ferromagnetic", "kind_of_order_is_decided_in_this_method": false}, "notes_on_the_results": {"notes": ["The remaining notes are on the crystal's structure and ground state.", "The magnetic order is undecided, since a rougher run with opposed spins, which are slight within the atomic spheres, ended near or below parallel spins and wasn't followed up. DFT often gives a metal weak moments that the real one lacks, so this one's may not be real."]}, "run_times": {"this_property": ["Our DFT code, r²SCAN single point with Bader charges (8 atoms, 392 k-points, spin-polarised): 71 s on 4 vCPUs (AMD EPYC)."]}}